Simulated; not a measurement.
{"formula": "Zr3Pd4In2", "space_group": "P-3m1", "property": "plasma frequency and Fermi velocity", "method": {"name": "r²SCAN", "program": "The DFT code and BoltzTraP2 26.3.1", "known_error": "In our tests on 28 metals, its plasma frequencies missed the measured ones by 13% in the median and were mostly too high, most of all in the magnets Fe and FeSn, at 1.7 and 2.6 times the measured."}, "notes": ["BoltzTraP2 interpolated the bands from 2887 irreducible k-points. The sums over the Fermi surface are at 300 K, without spin–orbit coupling. The plasma frequency is Drude's, unscreened. All electrons are taken to have one mean free path λ, which isn't calculated. Correlations that make electrons heavier are left out."], "structure": {"cell": {"a": 4.649, "c": 8.819}, "sites": [["Zr", "1a", 0, 0, 0], ["Zr", "2d", "1/3", "2/3", 0.4175], ["Pd", "2c", 0, 0, 0.3399], ["Pd", "2d", "1/3", "2/3", 0.0867], ["In", "2d", "1/3", "2/3", 0.776]], "relaxed_in": "r²SCAN", "starting_structure": "a calculated one from the Alexandria database"}, "values": {"plasma_frequency_eV": 2.15, "rms_fermi_velocity_1e5_m_per_s": 2.51, "resistivity_times_mean_free_path_1e-16_ohm_m2": 29.9, "lowest_plasma_frequency_eV": 2.06, "highest_plasma_frequency_eV": 2.32, "resistivity_times_mean_free_path_along_best_axis_1e-16_ohm_m2": 28.8, "resistivity_times_mean_free_path_along_worst_axis_1e-16_ohm_m2": 30.5}, "ground_state": {"method": "r²SCAN", "program": "dft", "energy_above_hull_meV_per_atom": 68, "magnetic_order": "none"}, "notes_on_the_results": {"notes": ["The plasma frequency is 2.06 eV in the ab plane and 2.32 along c, with a root mean square of 2.15. On their own k-mesh, these sums have 0.51 states per eV and atom at the Fermi level.", "The resistivity times λ is 30.5 × 10⁻¹⁶ Ω m² in the ab plane and 28.8 along c, with a harmonic mean of 29.9."]}, "run_times": {"this_property": ["r²SCAN single point with band energies (9 atoms, 375 k-points, bands at 69 k-points): 11 s on 4 vCPUs (AMD EPYC).", "r²SCAN single point with band energies, 10 runs (9 atoms, 375 k-points): from 8 s (bands at 429 k-points) to 22 s (bands at 962 k-points) on 16 vCPUs, summing to 2.5 min.", "BoltzTraP2, band interpolation and Boltzmann transport, 5 runs (9 atoms): from 2 s (5 bands, 69 irreducible k-points) to 59 s (6 bands, 2,887 irreducible k-points) on 4 vCPUs (AMD EPYC), summing to 74 s.", "Together these used 45 vCPU-minutes."]}}